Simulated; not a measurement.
{"material": "amorphous Ge₁₃Sn₁₃Si₁₁Te₆₃", "nominal_atomic_percent": {"Ge": 13.0, "Si": 11.0, "Sn": 13.0, "Te": 63.0}, "how_its_cells_were_made": "A learned potential (a NEP) cooled 6 melts of about 100 atoms (starting temperature 1200 K) at 0.7 K/ps, under 0.3 GPa, and another, PET-MAD, annealed them. VASP, in r²SCAN+rVV10 without spin, then relaxed each glass's atoms and volume at 0 K. The melts were cooled under a load, which was chosen to bring six trial glasses near their measured densities. So fast a quench leaves more disorder than a real glass has, and the composition may really crystallise or unmix.", "cell": "Number 3 of 6. One cell's values scatter about the glass's.", "atoms_in_the_cell": {"Ge": 13, "Si": 11, "Sn": 13, "Te": 63}, "structure": {"method": "A learned potential's quench, last relaxed in r²SCAN+rVV10 by our DFT code.", "cubic_cell_side_angstrom": 15.064, "positions_angstrom": {"Ge": [[10.25, 6.77, 3.13], [2.34, 2.97, 8.32], [3.49, 4.17, 12.66], [5.72, 1.62, 4.09], [0.79, 5.13, 5.75], [0.56, 4.89, 10.5], [9.98, 2.39, 9.01], [12.88, 12.98, 6.99], [5.52, 11.49, 9.58], [10.28, 5.96, 8.69], [0.28, 7.24, 13.0], [1.97, 1.96, 4.16], [8.96, 1.29, 12.47]], "Si": [[3.2, 11.49, 4.35], [14.02, 12.21, 9.97], [5.41, 8.59, 7.04], [4.59, 1.38, 10.75], [0.72, 11.76, 1.5], [6.53, 10.49, 6.15], [8.54, 7.52, 5.73], [1.03, 13.86, 2.48], [9.88, 8.03, 12.08], [9.04, 14.72, 1.0], [8.56, 9.8, 0.04]], "Sn": [[1.36, 9.2, 7.4], [9.85, 3.67, 14.4], [8.97, 13.94, 8.5], [14.5, 10.81, 13.49], [9.77, 1.51, 4.41], [5.77, 4.42, 1.29], [12.12, 4.06, 11.54], [6.51, 13.2, 12.88], [5.93, 1.16, 14.35], [4.7, 4.88, 6.04], [12.95, 1.16, 1.59], [2.95, 8.72, 0.1], [0.51, 5.05, 1.14]], "Te": [[0.01, 2.65, 5.99], [7.03, 6.69, 7.6], [2.3, 11.89, 6.63], [4.36, 9.14, 9.25], [3.97, 7.71, 5.21], [14.38, 14.38, 4.25], [0.56, 2.34, 10.23], [4.66, 3.65, 9.73], [11.55, 5.02, 1.55], [10.35, 10.19, 13.31], [4.4, 1.81, 1.76], [3.94, 1.63, 6.03], [14.86, 4.65, 13.21], [3.25, 1.31, 12.92], [6.21, 3.9, 13.37], [13.61, 11.68, 4.91], [9.13, 4.33, 10.56], [12.16, 1.94, 14.09], [0.55, 0.59, 0.76], [13.59, 8.24, 11.21], [0.59, 10.21, 10.18], [14.82, 14.0, 8.39], [3.55, 14.84, 9.07], [8.11, 1.61, 7.37], [10.72, 0.43, 10.6], [5.6, 10.73, 3.8], [2.16, 11.64, 14.48], [7.95, 7.31, 0.09], [2.67, 7.84, 12.29], [13.68, 13.26, 12.18], [7.47, 14.66, 4.46], [13.47, 8.83, 6.69], [11.71, 6.55, 13.05], [13.36, 11.67, 0.97], [3.62, 12.77, 10.89], [3.2, 5.32, 0.17], [7.72, 11.39, 10.9], [6.33, 10.92, 14.88], [11.91, 11.35, 8.76], [1.53, 9.97, 3.15], [7.21, 13.21, 1.95], [7.5, 7.36, 12.44], [12.25, 2.92, 7.81], [1.98, 5.71, 8.01], [6.0, 12.69, 7.28], [11.61, 8.77, 2.12], [10.07, 8.42, 9.65], [8.44, 2.09, 1.35], [3.45, 13.7, 3.12], [9.55, 10.61, 2.22], [13.0, 5.42, 9.03], [6.97, 3.87, 4.34], [11.17, 14.92, 6.61], [7.6, 7.23, 3.39], [9.01, 10.0, 6.17], [14.28, 6.97, 4.73], [10.58, 6.06, 5.69], [12.85, 3.33, 3.43], [2.53, 4.69, 3.8], [6.96, 0.45, 10.81], [11.03, 14.34, 2.53], [9.38, 13.91, 13.7], [0.05, 7.98, 0.47]]}}, "density": {"method": "The volume that VASP's r²SCAN+rVV10 gave after the learned potential's quench.", "known_error": "It was about 4% under the measured density in 32 chalcogenide glasses and films.", "g_per_cm3": 5.26}, "thermal_conductivity": {"method": "Calculated by the harmonic theory of Allen and Feldman, in r²SCAN+rVV10 without spin, by our plane-wave PAW DFT code. That relaxed the cell's atoms again at its volume, to 0.003 eV/Å, and found its force constants by perturbation theory, at 300 eV and Γ. They were interpolated to 4×4×4 wavevectors, with the long-ranged forces of the Born charges. A mode's diffusivity sums its couplings to the others by the heat flux, and we gave that sum's delta function a Gaussian's standard deviation of 0.3 meV, which is four spacings of the lower half of the modes. The modes have Bose–Einstein statistics, and the structure is frozen at every temperature. Anharmonicity, the long free paths of sound waves, any electrons' heat and a film's interfaces are left out.", "known_error": "It usually reads low, and it failed its check on changes. For about 35 chalcogenide glasses and films at room temperature, it gave a median of about 0.75 of the measured value, and 0.6 to 1.15 for eight in ten. Most bulk selenides read about 0.7, as did Ge₂Sb₂Te₅, the best-measured film, while one laboratory's films and two Te-rich glasses mostly read high. It followed the changes among bulk Ge–Ga–Se glasses, but among like tellurides it did worse than assuming none. Other temperatures are unchecked, and many such glasses soften or crystallise below 600 K.", "at_300_k_w_per_m_k": 0.125, "along_x_y_and_z_at_300_k_w_per_m_k": [0.11, 0.121, 0.144], "by_temperature_w_per_m_k": {"100 K": 0.118, "150 K": 0.122, "200 K": 0.124, "250 K": 0.125, "300 K": 0.125, "400 K": 0.126, "500 K": 0.126, "600 K": 0.126}}, "dielectric_response": {"method": "Perturbation theory in r²SCAN+rVV10 by our DFT code, on one shifted k-point, with the ions' part from the harmonic modes at Γ. One soft mode can dominate that part in a cell.", "known_error": "These weren't checked against measurements, and defect levels in a quenched cell's gap can inflate them. In 99 chalcogenide cells the electronic constant was a median 6% above that of a method in VASP, and the static one 9%. In this cell, the program warned that the k-points may be too few for this response.", "electronic_dielectric_constant": 15.1, "static_dielectric_constant": 38.4, "mean_born_charges_e": {"Ge": 2.27, "Si": 1.99, "Sn": 3.16, "Te": -1.47}}, "run_times": ["r²SCAN+rVV10 relaxation, perturbation theory with a field and Allen–Feldman sums in our DFT code (100 atoms): 2,861 s on 16 vCPUs (AMD EPYC)."]}